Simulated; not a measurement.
{"title": "On bare monoclinic ZrO₂(-111), one Zr atom takes 2 Me₂amd", "sort": "removal by an acid", "process": "A model of a step in thermal atomic layer etching. Materials and reagents are varied systematically, so this pair needn't be a known or workable etch.", "surface": "bare monoclinic ZrO₂(-111). The reacting atom is one of the top Zr atoms, chosen for its low coordination. It starts with 6 O as neighbours.", "notation": "Each energy is that of its equation's right side less the left, so it's negative where energy is released. What isn't in square brackets is a gas. Me₂amd is N,N'-dimethylacetamidinate.", "series": [{"series": "On oxides, a metal atom takes 2 Me₂amd", "what_changes": "the surface", "here": "bare monoclinic ZrO₂(-111)"}, {"series": "On bare monoclinic ZrO₂(-111), one Zr atom takes 2 of an anionic ligand", "what_changes": "the ligand", "here": "Me₂amd"}, {"series": "On bare monoclinic ZrO₂(-111), one Zr atom takes one Me₂amd after another", "what_changes": "their number", "here": 2}], "method": {"slab": "The slab was cut from the bulk crystal, with 3 trilayers, of which the lowest is held. Its back is bare and relaxed. For this record DFT relaxed all but the 36 held atoms of the slab's 108 (Zr₃₆O₇₂), in a periodic cell of 11.97 by 12.18 Å at 114° (1.33 nm²) that is 27.5 Å high.", "dft": "Plane-wave PAW DFT in our DFT code, with a cutoff of 570 eV (around which the plane waves fade out), the Γ point alone, Gaussian smearing of 0.02 eV and a dipole correction. Each gas is one molecule in a box, at the same cutoff. Structures were converged on r²SCAN+rVV10's own forces, to 0.03 eV/Å unless a doubt says otherwise, by our optimiser, in which a learned potential only chooses the next point. Each energy is then a single point with a search for lower electronic states, magnetic ones included. The values in HSE06-D3(BJ), rev-vdW-DF2, RPBE and ωB97M-V are such single points on r²SCAN+rVV10's structures, and not those methods' own minima or saddles. RPBE has no dispersion term, so can put a state that dispersion binds, as it does a large adsorbed molecule, far too high.", "search": "Each changed surface was searched with the potential PET-MAD-S 1.6, learned from r²SCAN without spin, with D3(BJ) added, in 432 to 528 relaxations from random starts, short hot dynamics, ligands placed anew, hops of anions and hops of protons. Only forms in which every ligand is whole and bonded to the reacting atom, and no other metal atom has moved by over 1.6 Å, were counted. Those counts include a deeper search, from new starts and with more moves of anions, for the surface with 1 Me₂amd on its Zr atom and 1 H on its O atoms and the surface with 2 Me₂amd on its Zr atom and 2 H on its O atoms. More starts were then made from these states' forms and their relatives' (with other ligands, or more or fewer, on this slab or a like one), and most were first relaxed and ranked with a second learned potential. Such a start led DFT to the given form of [the surface with 2 Me₂amd on its Zr atom and 2 H on its O atoms]. This record's counts and times leave out that ranking, and the starts that weren't kept. Molecules' shapes and spins were searched with the learned potential OrbMol-v2. DFT relaxed the lowest one or few of each, and its own lowest is given. A lower form may exist."}, "known_errors": ["This sort missed our check against whether acetylacetone etches oxide powders continuously, a little or not at all, which tests only an order. Over 9 cases, the energy of an atom's whole removal from one flat face in r²SCAN+rVV10 put 7 of 20 like pairs (35%) in the measured order, where the mark was 75% and chance gives 50%. So these energies alone don't tell which oxides an acid etches. No other acid was tested. Split afterwards, 4 of 6 pairs of one valence were right, but only 3 of the other 14. The likely reason is that these energies lack the entropy of the gas that is used up, and so favour a metal that takes more ligands.", "A search with twice the effort and another seed led DFT to a form of one of the changed surfaces over 0.1 eV lower in 11 of 46 repeated cases (by up to 1.33 eV). Those repeats were made without any deeper search. On halides, slabs with 1.5 to 2.1 times the atoms changed 12 cases' energies by 0.076 eV on average (2.1% of their mean size), and by at most 0.22. VASP, on the same structures and where it found the same total moments, changed 26 cases' energies by 0.035 eV on average (1.3% of their mean size), and by at most 0.18. A finer k-mesh changed 24 cases' energies by 0.007 eV on average (0.2% of their mean size), and by at most 0.08.", "With two or more ligands on the atom, one search alone can miss a far lower form. ", "Molecules and crystals passed our check of the changes between like cases, against measured or tabulated enthalpies, which include the vibrations that these energies lack. r²SCAN+rVV10's mean errors, with their shares of the enthalpies' mean size, were 0.17 eV (5%) for 19 sublimations of halides, 0.10 eV (9%) for 13 gaseous dimers and adducts, 0.31 eV (33%) for 9 gas reactions that each exchange two to four F for Cl (half of it from InF₃ alone) and 0.33 eV (35%) for 4 reactions that form gaseous acetylacetonates. In the first two groups its values mostly lie above the enthalpies. On r²SCAN+rVV10's structures the four shares were 4, 8, 50 and 52% in HSE06-D3(BJ); 11, 10, 39 and 46% in rev-vdW-DF2; 43, 42, 41 and 53% in RPBE; 4, 5, 35 and 24% in ωB97M-V.", "Energies are electronic ones, extrapolated to no smearing, with no zero-point, thermal or entropy terms and no spin–orbit coupling. They hold for this slab and coverage, and the slab's size wasn't varied for this case.", "These are differences between minima. No barrier was calculated, nor any decomposition of the ligands, and each gas is the one written molecule, though some would condense or form larger ones."], "values": [{"quantity": "energy to take up the last ligand from its acid", "definition": "[the surface with 1 Me₂amd on its Zr atom and 1 H on its O atoms] + H(Me₂amd) → [the surface with 2 Me₂amd on its Zr atom and 2 H on its O atoms]", "eV": {"r²SCAN+rVV10": -1.42, "HSE06-D3(BJ)": -1.59, "rev-vdW-DF2": -1.17, "RPBE": 0.6, "ωB97M-V": -1.56}, "agreement": "The 4 methods with dispersion agree on the sign, and span 0.42 eV, or 30% of r²SCAN+rVV10's value. RPBE, without dispersion, has the opposite sign to r²SCAN+rVV10."}], "notes": ["In the search for the surface with 2 Me₂amd on its Zr atom and 2 H on its O atoms, the learned potential met a form 0.72 eV below the given one, in which a ligand was no longer bonded to the reacting atom, and which DFT didn't calculate. That form was passed over, so the state may be metastable.", "With 2 Me₂amd, 1 of the surface's own O has changed site. That state's energy includes this, on which the methods can differ much."], "states": {"about": "All of these are r²SCAN+rVV10's, unless a key names another method. An atom's number is its place in the cell, and a bonded neighbour is any atom within about 1.3 times the sum of the covalent radii. A slab's gap and edges are those of the whole thin slab at its k-points, surface states and underside included, so they aren't the material's own. The dipole is the whole cell's, and is positive where its positive end is on top. Numbers differ from state to state. Positions are those of the reacting atom, its ligands and their bonded neighbours, or of the atoms around a vacancy, with the vacuum along +z.", "each": [{"state": "the starting surface", "formula": "Zr₃₆O₇₂", "bonded_neighbours_Å": {"Zr99": "O106 1.98, O75 2.00, O96 2.13, O78 2.26, O105 2.27, O102 2.28"}, "bonds_that_tie_it_to_the_surface_Å": {"Zr99": [1.98, 2.0, 2.13, 2.26, 2.27, 2.28]}, "bader_charges_e": {"Zr99": 2.65}, "gap_eV": {"r²SCAN+rVV10": 4.17, "HSE06-D3(BJ)": 5.26}, "band_edges_from_the_vacuum_eV": {"r²SCAN+rVV10": {"highest_filled": -6.88, "lowest_empty": -2.71}, "HSE06-D3(BJ)": {"highest_filled": -7.57, "lowest_empty": -2.31}}, "dipole_e_Å": 0.0, "positions_Å": "O75 -0.26 2.79 12.31; O78 -3.07 3.64 12.66; O96 0.11 5.24 13.88; Zr99 -1.19 3.55 13.91; O102 -2.42 1.66 14.27; O105 -2.34 5.45 14.36; O106 0.34 2.67 14.81"}, {"state": "the surface with 1 Me₂amd on its Zr atom and 1 H on its O atoms", "formula": "Zr₃₆C₄H₁₀N₂O₇₂", "other_starts_relaxed_by_dft_lie_higher_by_eV": [0.0, 0.26], "bonded_neighbours_Å": {"Zr99": "O75 2.11, O96 2.14, O78 2.15, O105 2.20, O106 2.22, O102 2.26, N109 2.28", "H124": "O106 0.96"}, "bonds_that_tie_it_to_the_surface_Å": {"Zr99": [2.11, 2.14, 2.15, 2.2, 2.22, 2.26]}, "ligands'_bonds_to_metal_atoms_Å": ["Me₂amd: N109–Zr99 2.28, N113–Zr89 2.31"], "rise_from_its_starting_place_Å": 0.08, "bader_charges_e": {"Zr99": 2.7, "N109": -1.3, "N113": -1.28, "sum over the ligands": -0.61}, "gap_eV": {"r²SCAN+rVV10": 3.33, "HSE06-D3(BJ)": 4.24}, "dipole_e_Å": 0.7}, {"state": "the surface with 2 Me₂amd on its Zr atom and 2 H on its O atoms", "formula": "Zr₃₆C₈H₂₀N₄O₇₂", "other_starts_relaxed_by_dft_lie_higher_by_eV": [0.51, 0.67, 1.02, 1.46, 1.49, 1.5, 1.72], "bonded_neighbours_Å": {"Zr99": "O96 2.04, O75 2.12, O78 2.12, O102 2.23, O105 2.26, N115 2.28, N126 2.51", "H109": "O108 0.99", "H110": "O106 0.96"}, "bonds_that_tie_it_to_the_surface_Å": {"Zr99": [2.04, 2.12, 2.12, 2.23, 2.26]}, "ligands'_bonds_to_metal_atoms_Å": ["Me₂amd: N111–Zr89 2.28, N115–Zr99 2.28", "Me₂amd: N126–Zr82 2.52, N126–Zr99 2.51, N130–Zr88 2.30"], "rise_from_its_starting_place_Å": 0.05, "bader_charges_e": {"Zr99": 2.66, "N111": -1.3, "N115": -1.29, "N126": -1.27, "N130": -1.31, "sum over the ligands": -1.29}, "gap_eV": {"r²SCAN+rVV10": 3.18, "HSE06-D3(BJ)": 4.1}, "band_edges_from_the_vacuum_eV": {"r²SCAN+rVV10": {"highest_filled": -4.72, "lowest_empty": -1.54}, "HSE06-D3(BJ)": {"highest_filled": -5.24, "lowest_empty": -1.14}}, "dipole_e_Å": 0.92, "positions_Å": "O75 -0.21 2.62 12.45; O78 -3.06 3.64 12.74; Zr82 1.54 1.71 13.25; Zr88 2.00 5.67 13.49; Zr89 -4.24 2.03 13.59; O96 0.00 5.13 13.61; Zr99 -1.32 3.61 13.96; O102 -2.20 1.55 14.05; O105 -2.37 5.58 14.28; O106 -3.92 8.84 15.52; O108 -5.24 6.50 14.89; H109 -4.73 7.26 15.26; H110 -3.09 8.75 16.00; N111 -4.21 2.23 15.86; C112 -5.28 1.55 16.59; C113 -3.41 3.02 16.56; C114 -3.74 3.31 18.00; N115 -2.32 3.57 16.02; C116 -1.58 4.55 16.80; H117 -5.57 0.65 16.04; H118 -4.96 1.23 17.58; H119 -6.17 2.18 16.71; H120 -4.82 3.38 18.14; H121 -3.30 4.24 18.35; H122 -3.38 2.51 18.65; H123 -1.17 4.13 17.73; H124 -0.73 4.92 16.23; H125 -2.19 5.43 17.05; N126 0.60 2.77 15.33; C127 0.11 1.65 16.17; C128 1.45 3.59 16.03; C129 2.01 3.11 17.35; N130 1.82 4.78 15.60; C131 2.51 5.67 16.52; H132 -0.79 1.26 15.72; H133 0.83 0.83 16.26; H134 -0.16 1.99 17.17; H135 1.34 3.36 18.18; H136 2.97 3.59 17.55; H137 2.15 2.04 17.34; H138 2.01 5.72 17.49; H139 3.56 5.41 16.67; H140 2.48 6.69 16.11"}, {"state": "H(Me₂amd)", "formula": "C₄H₁₀N₂", "other_starts_relaxed_by_dft_lie_higher_by_eV": [0.05], "bonded_neighbours_Å": {"H1": "N2 1.00"}, "bader_charges_e": {"H1": 0.39, "N6": -1.24}}]}, "run_times": ["r²SCAN+rVV10 relaxation in our DFT code, with the learned potential PET-MAD choosing the steps, 12 runs (108 to 140 atoms): 32 to 144 s each on 16 vCPUs (AMD EPYC, AMD EPYC 9755, Intel Xeon).", "r²SCAN+rVV10 single point in our DFT code, with a search for lower electronic states, 12 runs (108 to 140 atoms): 66 to 323 s each on 16 vCPUs (AMD EPYC, AMD EPYC 9755, Intel Xeon).", "search for low forms with the learned potential PET-MAD and D3(BJ), 5 runs (111 to 140 atoms): 1,629 to 4,410 s each on 16 vCPUs (AMD EPYC, Intel Xeon).", "search for low forms with the learned potential PET-MAD and D3(BJ), 2 runs (108 to 111 atoms): 1,792 to 2,085 s each on 32 vCPUs (AMD EPYC, Intel Xeon).", "rev-vdW-DF2 single point in our DFT code, with a search for lower electronic states, 3 runs (108 to 140 atoms): 32 to 119 s each on 16 vCPUs (AMD EPYC, AMD EPYC 9755, Intel Xeon).", "RPBE single point in our DFT code, with a search for lower electronic states, 3 runs (108 to 140 atoms): 24 to 102 s each on 16 vCPUs (AMD EPYC, AMD EPYC 9755).", "HSE06-D3(BJ) single point in our DFT code, with a search for lower electronic states (108 atoms): 20 s on one H200.", "ωB97M-V single point in our DFT code, with a search for lower electronic states (108 atoms): 36 s on one H200.", "HSE06-D3(BJ) single point in our DFT code, with a search for lower electronic states (124 atoms): 447 s on 16 vCPUs (AMD EPYC).", "ωB97M-V single point in our DFT code, with a search for lower electronic states (124 atoms): 3,966 s on 16 vCPUs (Intel Xeon).", "HSE06-D3(BJ) single point in our DFT code, with a search for lower electronic states (140 atoms): 20 s on one H100.", "ωB97M-V single point in our DFT code, with a search for lower electronic states (140 atoms): 44 s on one H100.", "search for a molecule's low forms with the learned potential OrbMol-v2 (16 atoms): 80 s on 8 vCPUs (AMD EPYC).", "r²SCAN+rVV10 relaxation of a molecule in our DFT code, with the learned potential OrbMol-v2 choosing the steps, 2 runs (16 atoms): 28 to 30 s each on 16 vCPUs (AMD EPYC).", "r²SCAN+rVV10 single point of a molecule in our DFT code, with a search for lower electronic states, 2 runs (16 atoms): 45 to 47 s each on 8 vCPUs (AMD EPYC).", "rev-vdW-DF2 single point of a molecule in our DFT code, with a search for lower electronic states (16 atoms): 47 s on 8 vCPUs (AMD EPYC).", "RPBE single point of a molecule in our DFT code, with a search for lower electronic states (16 atoms): 29 s on 8 vCPUs (AMD EPYC).", "HSE06-D3(BJ) single point of a molecule in our DFT code, with a search for lower electronic states (16 atoms): 27 s on 16 vCPUs (AMD EPYC).", "ωB97M-V single point of a molecule in our DFT code, with a search for lower electronic states (16 atoms): 129 s on 16 vCPUs (AMD EPYC)."]}